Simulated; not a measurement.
{"formula": "ThC", "space_group": "Fm-3m", "property": "relaxed structure and ground state", "method": {"name": "B3LYP", "program": "dft", "in_general": "The crystal is relaxed with density functional theory in a plane-wave PAW code, using B3LYP, a hybrid functional that was fitted to molecules, with a fifth of exact exchange, with spin. DFT starts from a learned potential's guess (PET-MAD or PET-OMat) where that lies near the starting structure, and from the starting structure too where the guess goes far. A few collinear magnetic orders are tried wherever a moment survives, and the relaxation keeps the starting symmetry unless such an order lowers it. All this is at 0 K, for perfectly ordered crystals, without zero-point energy, spin–orbit coupling, a Hubbard U or long-range dispersion forces. Here r²SCAN relaxes each crystal first and searches its magnetic orders. B3LYP then relaxes it again on a coarser k-mesh, and its energy is corrected to the usual mesh by the change that r²SCAN shows between the two. In HSE06, where we tested it, that leaves an error of about 2 meV per atom in an insulator, and up to 20 in a metal. Where both functionals give a crystal no moments and a gap of over 0.15 eV, and r²SCAN shows that the coarser mesh displaces its structure, that is corrected in the same way."}, "notes": ["Thorium has no stable isotope, so this crystal is radioactive.", "B3LYP began from r²SCAN's result, and ran on a coarser k-mesh. Its energy is corrected to the usual mesh by the change that r²SCAN shows between the two, which in a metal leaves it uncertain by 5 to 20 meV per atom."], "structure": {"cell": {"a": 5.419}, "sites": [["Th", "4a", 0, 0, 0], ["C", "4b", 0.5, 0.5, 0.5]], "relaxed_in": "B3LYP", "starting_structure": "a calculated one from the Materials Project", "before_relaxation": {"space_group": "Fm-3m", "cell": {"a": 5.363}, "sites": [["Th", "4a", 0, 0, 0], ["C", "4b", 0.5, 0.5, 0.5]]}}, "values": {"volume_Å3_per_atom": 19.89, "density_g_per_cm3": 10.19, "formation_energy_eV_per_atom": -0.459, "band_gap_eV": 0.0, "magnetic_order": "none"}, "notes_on_the_results": {"notes": ["Relaxed ThC: space group Fm-3m, 2 atoms in the primitive cell, 19.89 Å³ per atom, 10.19 g/cm³", "Neighbours: Th has 6 C at 2.71 Å and 12 Th at 3.83 Å [ThC₆ octahedron]. C has 6 Th at 2.71 Å.", "Formation energy: −0.459 eV per atom, from fcc Th (space group Fm-3m) and graphite (space group P6_3/mmc).", "Magnetism: no moments. No lower state with moments came from a search in r²SCAN.", "r²SCAN had relaxed the crystal to 19.29 Å³ per atom.", "Band gap (B3LYP): none, so it is a metal."]}, "run_times": {"this_calculation": ["r²SCAN single point, 6 runs (2 atoms): from 3 s (11×11×11 k-mesh, light settings) to 5 s (11×11×11 k-mesh, spin-polarised, light settings) on 4 vCPUs (AMD EPYC), summing to 23 s.", "r²SCAN relaxation, 2 runs (2 atoms, 4 steps): 5 s (14×14×14 k-mesh) and 7 s (5,488 k-points) on 4 vCPUs (AMD EPYC).", "B3LYP relaxation (2 atoms, 11×11×11 k-mesh, 5 steps): 5.8 min on 16 vCPUs (Intel Xeon).", "Together these used 95 vCPU-minutes."]}}